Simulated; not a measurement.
{"formula": "Ba2Cu2FeO6", "space_group": "R-3m", "property": "band gap", "method": {"name": "HSE06, without phonons or spin–orbit coupling", "program": "dft", "known_error": "In our tests HSE06 and r²SCAN disagreed on which magnets are half-metals, as on Co₂MnSi and Co₂FeSi, and we have no test of one spin's gap against measurement."}, "notes": ["HSE06 exaggerates a metal's splitting of the spins, and can make a half-metal of one that really has no such gap, or no moments.", "The calculation keeps the crystal's symmetry, so it could miss a gap that needs orbitals or charges to order, or atoms to pair.", "The remaining notes are on the crystal's structure and ground state.", "r²SCAN binds monovalent Cu in oxides too weakly against divalent Cu and the metal, by about 0.1 eV for each Cu atom in our test against measurement. So it makes Cu₂O unstable against CuO and Cu, though the real one is stable.", "r²SCAN+U can choose the wrong magnetic order, or give one to a crystal that really has none."], "caution": "The crystal's structure or ground state is in some doubt; see the notes after the results.", "structure": {"cell": {"a": 5.806, "c": 15.928}, "sites": [["Ba", "6c", 0, 0, 0.2233], ["Cu", "6c", 0, 0, 0.418], ["Fe", "3a", 0, 0, 0], ["O", "18h", 0.1541, 0.8459, 0.0788]], "relaxed_in": "r²SCAN+U (U = 2.5 eV on Fe)", "starting_structure": "a calculated one from the Alexandria database"}, "values": {"band_gap_eV": 0.0, "gap_of_one_spin_eV": 3.8, "sizes_of_the_largest_moments_within_atomic_spheres_μB": {"Fe": 3.93, "Cu": 0.62, "O": 0.16}}, "ground_state": {"method": "r²SCAN+U", "program": "dft", "energy_above_hull_meV_per_atom": 145, "band_gap_eV": 0.0, "magnetic_order": "ferrimagnetic", "kind_of_order_is_decided_in_this_method": false}, "notes_on_the_results": {"notes": ["It is a half-metal in HSE06: the minority spin has a gap of 3.80 eV, with the Fermi level about 1.4 eV above the gap's lower edge.", "In r²SCAN+U it is a half-metal too.", "The remaining notes are on the crystal's structure and ground state.", "The magnetic order is undecided, since the lowest states are too close to rank with confidence.", "The crystal comes out as a metal with its U, which suits insulators: a U favours moments, and an order of charges or orbitals that would open a gap can be missed."]}, "run_times": {"this_property": ["HSE06 single point with band energies, 2 runs (11 atoms, 100 k-points, bands at 6 k-points, spin-polarised): 3.5 to 4.6 min each on 16 vCPUs (AMD EPYC).", "PBEsol+U single point, 4 runs (11 atoms, 16 k-points, spin-polarised): 5 to 8 s each on 4 vCPUs (AMD EPYC), summing to 26 s.", "PBEsol+U search for the lowest filling of the orbitals (11 atoms, 16 k-points, spin-polarised, light settings): 4 s on 4 vCPUs (AMD EPYC).", "Together these used 2.2 vCPU-hours."]}}